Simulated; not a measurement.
{"formula": "SiC", "space_group": "P6_3mc", "property": "surface energy and band edges", "of": {"face": "(0 0 0 1)", "terminations": ["C, with Si at 0.62 Å beneath it as cut", "Si, with C at 0.63 Å beneath it as cut"]}, "method": {"name": "r²SCAN on a slab", "program": "our DFT code"}, "notes": ["The cut breaks 12.2 Si–C (1.89 Å) bonds per nm², for the two new faces together.", "The slab's two sides differ, so its energy and stress are their means, and any pair of numbers is in the order of the terminations.", "The slab is bare and stoichiometric. A learned potential (PET-OMat) chose its cut.", "The remaining notes are on the crystal's structure and ground state.", "A crystal with this formula and space group has been made, but this one began from another, predicted structure, and needn't have the same arrangement of atoms.", "The gap in r²SCAN is typically 20 to 30% too narrow, by our tests."], "caution": "Some of these results are doubtful; see the notes after them.", "structure": {"cell": {"a": 3.078, "c": 10.076}, "sites": [["Si", "2a", 0, 0, 0], ["Si", "2b", "1/3", "2/3", 0.25], ["C", "2a", 0, 0, 0.1874], ["C", "2b", "1/3", "2/3", 0.4381]], "relaxed_in": "r²SCAN", "starting_structure": "a calculated one from the Alexandria database", "slab": {"atoms": 24, "thickness_A": 30.2, "surface_cell": {"a": 3.08, "b": 3.08, "gamma": 120.0}}}, "values": {"mean_surface_energy_J_per_m2": null, "ionisation_energy_eV": null, "electron_affinity_eV": null}, "ground_state": {"method": "r²SCAN", "program": "our DFT code", "energy_above_hull_meV_per_atom": 0, "magnetic_order": "none"}, "notes_on_the_results": {"notes": ["As cut, the slab has an electric field inside, from a polar cut or from charge that passes between its sides, and it wasn't relaxed. Another termination of this face needn't have one. Such a field tilts a slab's levels, and makes its energy depend on its thickness. So its figures are unreliable, and none is given as a value.", "The remaining notes are on the crystal's structure and ground state.", "Another structure of this formula is level with the crystal within the error of its estimate. The estimate rests on a stored DFT result in VASP's r²SCAN, shifted by a fit to the scale of our DFT code's r²SCAN. Only the shift depends on a structure that a learned potential relaxed."], "on_the_method": {"known_error": "None applies, since it gives no value."}}, "run_times": {"this_property": ["The learned potential PET-OMat, first guess at the structure, which DFT may not use (8 atoms): 12 s on 4 vCPUs (AMD EPYC).", "The learned potential PET-OMat, screening and relaxations of candidate slabs, 5 runs (at most 128 atoms): from 30 s (1 face) to 6.2 min (14 faces) on 16 vCPUs (AMD EPYC), summing to 11 min.", "Our DFT code, r²SCAN relaxation in a fixed cell, 4 runs (cell with vacuum): from 32 s (32 atoms, 12 k-points, 5 steps) to 71 s (88 atoms, 8 k-points, 4 steps) on 16 vCPUs (AMD EPYC), summing to 3.1 min.", "Our DFT code, r²SCAN single point, 14 runs: from 1 s (8 atoms, 147 k-points) to 68 s (8 atoms, 2,808 k-points) on 4 vCPUs (AMD EPYC), summing to 4.0 min.", "Our DFT code, r²SCAN single point, 12 runs: from 12 s (24 atoms, 324 k-points, cell with vacuum) to 5.8 min (96 atoms, 54 k-points, cell with vacuum) on 16 vCPUs (AMD EPYC), summing to 17 min.", "Our DFT code, r²SCAN single point with band energies, 2 runs (cell with vacuum): 69 s (48 atoms, 30 k-points, bands at 23 k-points) and 73 s (88 atoms, 8 k-points, bands at 18 k-points) on 16 vCPUs.", "Our DFT code, r²SCAN single point with band energies, 2 runs (8 atoms, bands at 1 k-point): 2 s (192 k-points) and 2 s (98 k-points) on 4 vCPUs (AMD EPYC).", "Our DFT code, HSE06 single point, 3 runs: from 10 s (8 atoms, 192 k-points) to 6.9 min (56 atoms, 6 k-points, cell with vacuum) on 16 vCPUs, summing to 10 min.", "Together these used 12 vCPU-hours.", "These runs were for 7 cuts of its faces together."]}}